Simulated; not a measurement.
{"series": "Ions by the loss of CH2Ph from M(CH2Ph)Cl3, in the gas", "what_changes": "the central atom, M", "about": "These values are gathered from the members' own records, and the series may have further members that aren't given here. A pair of members is compared in the methods that have both. The methods disagree on it if two put it in opposite orders, each by more than any stated margin, and it's otherwise too close to tell if one is within that margin. Signs are counted likewise. A percentage is null where the mean size is within the margin. Agreement between methods doesn't show that they're right.", "quantities": [{"quantity": "the threshold at 0 K of dissociative attachment, with the electron on what is lost, in eV", "methods_and_checks": ["A threshold is the least energy that an electron has to bring for the parts at rest, with no barrier or resonance calculated, and a negative one means that the step gives out energy. Single points in PySCF, in a triple-zeta basis with diffuse functions (quadruple zeta for CCSD(T)), on ωB97X-D3(BJ) structures, with a shared spin–orbit shift and, unless the value is vertical, zero-point energy. A member may never have been made. Each ion has the lowest form that any start reached. Other isomers weren't searched for, and may lie lower. Thresholds of attachment aren't checked against measurements."], "members": [{"member": "e⁻ + Ti(CH2Ph)Cl3 → TiCl3 + CH2Ph⁻", "ωB97M-V": 0.83, "PBE0-D3(BJ)": 0.97, "r²SCAN-D4": 1.13, "B2GP-PLYP-D3(BJ)": 1.23}, {"member": "e⁻ + Zr(CH2Ph)Cl3 → ZrCl3 + CH2Ph⁻", "note": "Zr(CH2Ph)Cl3 has 1 further Zr–C contact at a bonding distance (2.49 Å).", "ωB97M-V": 1.84, "PBE0-D3(BJ)": 1.82, "r²SCAN-D4": 1.75, "B2GP-PLYP-D3(BJ)": 2.03}, {"member": "e⁻ + Hf(CH2Ph)Cl3 → HfCl3 + CH2Ph⁻", "note": "Hf(CH2Ph)Cl3 has 1 further Hf–C contact at a bonding distance (2.53 Å).", "ωB97M-V": 2.18, "PBE0-D3(BJ)": 2.11, "r²SCAN-D4": 2.01, "B2GP-PLYP-D3(BJ)": 2.3}, {"member": "e⁻ + Si(CH2Ph)Cl3 → SiCl3 + CH2Ph⁻", "ωB97M-V": 2.68, "PBE0-D3(BJ)": 2.49, "r²SCAN-D4": 2.3, "B2GP-PLYP-D3(BJ)": 2.62}, {"member": "e⁻ + Ge(CH2Ph)Cl3 → GeCl3 + CH2Ph⁻", "ωB97M-V": 1.98, "PBE0-D3(BJ)": 1.92, "r²SCAN-D4": 1.74, "B2GP-PLYP-D3(BJ)": 2.08}, {"member": "e⁻ + Sn(CH2Ph)Cl3 → SnCl3 + CH2Ph⁻", "ωB97M-V": 1.55, "PBE0-D3(BJ)": 1.48, "r²SCAN-D4": 1.3, "B2GP-PLYP-D3(BJ)": 1.62}], "agreement": {"margin": 0.05, "all methods": {"on_each_member's_sign": {"agree": 6, "disagree": 0}, "on_each_pair's_order": {"agree": 14, "disagree": 0, "too_close_to_tell": 1}}, "PBE0-D3(BJ) against ωB97M-V": {"on_each_member's_sign": {"agree": 6, "disagree": 0}, "on_each_pair's_order": {"agree": 15, "disagree": 0}, "mean_difference": -0.045, "mean_absolute_difference_as_percent_of_the_mean_size": 5.0, "mean_absolute_difference_in_changes_between_members_as_percent_of_their_mean_size": 16.0}, "r²SCAN-D4 against ωB97M-V": {"on_each_member's_sign": {"agree": 6, "disagree": 0}, "on_each_pair's_order": {"agree": 14, "disagree": 0, "too_close_to_tell": 1}, "mean_difference": -0.138, "mean_absolute_difference_as_percent_of_the_mean_size": 12.9, "mean_absolute_difference_in_changes_between_members_as_percent_of_their_mean_size": 35.0}, "B2GP-PLYP-D3(BJ) against ωB97M-V": {"on_each_member's_sign": {"agree": 6, "disagree": 0}, "on_each_pair's_order": {"agree": 14, "disagree": 0, "too_close_to_tell": 1}, "mean_difference": 0.137, "mean_absolute_difference_as_percent_of_the_mean_size": 8.5, "mean_absolute_difference_in_changes_between_members_as_percent_of_their_mean_size": 23.8}}}, {"quantity": "the threshold at 0 K of dissociative ionisation, in eV", "methods_and_checks": ["A threshold is the least energy that an electron has to bring for the parts at rest, with no barrier or resonance calculated, and a negative one means that the step gives out energy. Single points in PySCF, in a triple-zeta basis with diffuse functions (quadruple zeta for CCSD(T)), on ωB97X-D3(BJ) structures, with a shared spin–orbit shift and, unless the value is vertical, zero-point energy. A member may never have been made. Each ion has the lowest form that any start reached. Other isomers weren't searched for, and may lie lower. The check that follows covers only the members that are marked as within it. On 16 measured thresholds of dissociative ionisation (of halomethanes, three hydrides and three carbonyls), ωB97M-V is off by a mean of 0.25 eV (2.1%), which passes the limit of 3% that was set beforehand, as do its trends."], "members": [{"member": "e⁻ + Ti(CH2Ph)Cl3 → TiCl3⁺ + CH2Ph + 2 e⁻", "note": "In the reference determinant of B2GP-PLYP-D3(BJ), CH2Ph is a mixture of spins (⟨S²⟩ is 0.95, against 0.75 for a pure doublet), which makes B2GP-PLYP-D3(BJ) less sure.", "ωB97M-V": 10.88, "PBE0-D3(BJ)": 10.76, "r²SCAN-D4": 10.58, "B2GP-PLYP-D3(BJ)": 10.97}, {"member": "e⁻ + Zr(CH2Ph)Cl3 → ZrCl3⁺ + CH2Ph + 2 e⁻", "note": "Zr(CH2Ph)Cl3 has 1 further Zr–C contact at a bonding distance (2.49 Å). In the reference determinant of B2GP-PLYP-D3(BJ), CH2Ph is a mixture of spins (⟨S²⟩ is 0.95, against 0.75 for a pure doublet), which makes B2GP-PLYP-D3(BJ) less sure.", "ωB97M-V": 10.59, "PBE0-D3(BJ)": 10.45, "r²SCAN-D4": 10.31, "B2GP-PLYP-D3(BJ)": 10.83}, {"member": "e⁻ + Hf(CH2Ph)Cl3 → HfCl3⁺ + CH2Ph + 2 e⁻", "note": "Hf(CH2Ph)Cl3 has 1 further Hf–C contact at a bonding distance (2.53 Å). In the reference determinant of B2GP-PLYP-D3(BJ), CH2Ph is a mixture of spins (⟨S²⟩ is 0.95, against 0.75 for a pure doublet), which makes B2GP-PLYP-D3(BJ) less sure.", "ωB97M-V": 10.83, "PBE0-D3(BJ)": 10.68, "r²SCAN-D4": 10.57, "B2GP-PLYP-D3(BJ)": 11.03}, {"member": "e⁻ + Si(CH2Ph)Cl3 → SiCl3⁺ + CH2Ph + 2 e⁻", "note": "In the reference determinant of B2GP-PLYP-D3(BJ), CH2Ph is a mixture of spins (⟨S²⟩ is 0.95, against 0.75 for a pure doublet), which makes B2GP-PLYP-D3(BJ) less sure.", "ωB97M-V": 11.3, "PBE0-D3(BJ)": 11.26, "r²SCAN-D4": 11.06, "B2GP-PLYP-D3(BJ)": 11.42}, {"member": "e⁻ + Ge(CH2Ph)Cl3 → GeCl3⁺ + CH2Ph + 2 e⁻", "note": "In the reference determinant of B2GP-PLYP-D3(BJ), CH2Ph is a mixture of spins (⟨S²⟩ is 0.95, against 0.75 for a pure doublet), which makes B2GP-PLYP-D3(BJ) less sure.", "ωB97M-V": 11.34, "PBE0-D3(BJ)": 11.26, "r²SCAN-D4": 11.12, "B2GP-PLYP-D3(BJ)": 11.52}, {"member": "e⁻ + Sn(CH2Ph)Cl3 → SnCl3⁺ + CH2Ph + 2 e⁻", "note": "In the reference determinant of B2GP-PLYP-D3(BJ), CH2Ph is a mixture of spins (⟨S²⟩ is 0.95, against 0.75 for a pure doublet), which makes B2GP-PLYP-D3(BJ) less sure.", "ωB97M-V": 11.09, "PBE0-D3(BJ)": 11.0, "r²SCAN-D4": 10.87, "B2GP-PLYP-D3(BJ)": 11.27}], "agreement": {"margin": 0.05, "all methods": {"on_each_member's_sign": {"agree": 6, "disagree": 0}, "on_each_pair's_order": {"agree": 13, "disagree": 1, "too_close_to_tell": 1}}, "PBE0-D3(BJ) against ωB97M-V": {"on_each_member's_sign": {"agree": 6, "disagree": 0}, "on_each_pair's_order": {"agree": 13, "disagree": 0, "too_close_to_tell": 2}, "mean_difference": -0.103, "mean_absolute_difference_as_percent_of_the_mean_size": 0.9, "mean_absolute_difference_in_changes_between_members_as_percent_of_their_mean_size": 14.2}, "r²SCAN-D4 against ωB97M-V": {"on_each_member's_sign": {"agree": 6, "disagree": 0}, "on_each_pair's_order": {"agree": 13, "disagree": 0, "too_close_to_tell": 2}, "mean_difference": -0.253, "mean_absolute_difference_as_percent_of_the_mean_size": 2.3, "mean_absolute_difference_in_changes_between_members_as_percent_of_their_mean_size": 11.2}, "B2GP-PLYP-D3(BJ) against ωB97M-V": {"on_each_member's_sign": {"agree": 6, "disagree": 0}, "on_each_pair's_order": {"agree": 13, "disagree": 0, "too_close_to_tell": 2}, "mean_difference": 0.168, "mean_absolute_difference_as_percent_of_the_mean_size": 1.5, "mean_absolute_difference_in_changes_between_members_as_percent_of_their_mean_size": 18.4}}}, {"quantity": "the threshold at 0 K of dissociative attachment, with the electron on what remains, in eV", "methods_and_checks": ["A threshold is the least energy that an electron has to bring for the parts at rest, with no barrier or resonance calculated, and a negative one means that the step gives out energy. Single points in PySCF, in a triple-zeta basis with diffuse functions (quadruple zeta for CCSD(T)), on ωB97X-D3(BJ) structures, with a shared spin–orbit shift and, unless the value is vertical, zero-point energy. A member may never have been made. Each ion has the lowest form that any start reached. Other isomers weren't searched for, and may lie lower. Thresholds of attachment aren't checked against measurements."], "members": [{"member": "e⁻ + Ti(CH2Ph)Cl3 → TiCl3⁻ + CH2Ph", "note": "In the reference determinant of B2GP-PLYP-D3(BJ), CH2Ph is a mixture of spins (⟨S²⟩ is 0.95, against 0.75 for a pure doublet), which makes B2GP-PLYP-D3(BJ) less sure.", "ωB97M-V": -0.48, "PBE0-D3(BJ)": -0.25, "r²SCAN-D4": 0.08, "B2GP-PLYP-D3(BJ)": 0.21}, {"member": "e⁻ + Zr(CH2Ph)Cl3 → ZrCl3⁻ + CH2Ph", "note": "Zr(CH2Ph)Cl3 has 1 further Zr–C contact at a bonding distance (2.49 Å). The methods disagree on the spin of ZrCl3⁻: the triplet is lower in PBE0-D3(BJ), by up to 0.02 eV. The relaxed ZrCl3⁻ is taken as the singlet in every method. In the reference determinant of B2GP-PLYP-D3(BJ), ZrCl3⁻ is a mixture of spins (⟨S²⟩ is 0.62, against 0.00 for a pure singlet), which makes B2GP-PLYP-D3(BJ) less sure. Its own record has more doubts.", "ωB97M-V": 1.29, "PBE0-D3(BJ)": 1.35, "r²SCAN-D4": 1.25, "B2GP-PLYP-D3(BJ)": 1.7}, {"member": "e⁻ + Hf(CH2Ph)Cl3 → HfCl3⁻ + CH2Ph", "note": "Hf(CH2Ph)Cl3 has 1 further Hf–C contact at a bonding distance (2.53 Å). In the reference determinant of B2GP-PLYP-D3(BJ), CH2Ph is a mixture of spins (⟨S²⟩ is 0.95, against 0.75 for a pure doublet), which makes B2GP-PLYP-D3(BJ) less sure.", "ωB97M-V": 1.71, "PBE0-D3(BJ)": 1.73, "r²SCAN-D4": 1.69, "B2GP-PLYP-D3(BJ)": 1.94}, {"member": "e⁻ + Si(CH2Ph)Cl3 → SiCl3⁻ + CH2Ph", "note": "In the reference determinant of B2GP-PLYP-D3(BJ), CH2Ph is a mixture of spins (⟨S²⟩ is 0.95, against 0.75 for a pure doublet), which makes B2GP-PLYP-D3(BJ) less sure.", "ωB97M-V": 0.52, "PBE0-D3(BJ)": 0.51, "r²SCAN-D4": 0.4, "B2GP-PLYP-D3(BJ)": 0.74}, {"member": "e⁻ + Ge(CH2Ph)Cl3 → GeCl3⁻ + CH2Ph", "note": "In the reference determinant of B2GP-PLYP-D3(BJ), CH2Ph is a mixture of spins (⟨S²⟩ is 0.95, against 0.75 for a pure doublet), which makes B2GP-PLYP-D3(BJ) less sure.", "ωB97M-V": -1.02, "PBE0-D3(BJ)": -1.0, "r²SCAN-D4": -1.19, "B2GP-PLYP-D3(BJ)": -0.75}, {"member": "e⁻ + Sn(CH2Ph)Cl3 → SnCl3⁻ + CH2Ph", "note": "In the reference determinant of B2GP-PLYP-D3(BJ), CH2Ph is a mixture of spins (⟨S²⟩ is 0.95, against 0.75 for a pure doublet), which makes B2GP-PLYP-D3(BJ) less sure.", "ωB97M-V": -1.67, "PBE0-D3(BJ)": -1.69, "r²SCAN-D4": -1.89, "B2GP-PLYP-D3(BJ)": -1.54}], "agreement": {"margin": 0.05, "all methods": {"on_each_member's_sign": {"agree": 5, "disagree": 1}, "on_each_pair's_order": {"agree": 15, "disagree": 0}}, "PBE0-D3(BJ) against ωB97M-V": {"on_each_member's_sign": {"agree": 6, "disagree": 0}, "on_each_pair's_order": {"agree": 15, "disagree": 0}, "mean_difference": 0.05, "mean_absolute_difference_as_percent_of_the_mean_size": 5.4, "mean_absolute_difference_in_changes_between_members_as_percent_of_their_mean_size": 5.9}, "r²SCAN-D4 against ωB97M-V": {"on_each_member's_sign": {"agree": 5, "disagree": 1}, "on_each_pair's_order": {"agree": 15, "disagree": 0}, "mean_difference": -0.00167, "mean_absolute_difference_as_percent_of_the_mean_size": 16.9, "mean_absolute_difference_in_changes_between_members_as_percent_of_their_mean_size": 17.8}, "B2GP-PLYP-D3(BJ) against ωB97M-V": {"on_each_member's_sign": {"agree": 5, "disagree": 1}, "on_each_pair's_order": {"agree": 15, "disagree": 0}, "mean_difference": 0.325, "mean_absolute_difference_as_percent_of_the_mean_size": 29.1, "mean_absolute_difference_in_changes_between_members_as_percent_of_their_mean_size": 13.7}}}]}